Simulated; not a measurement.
{"formula": "ZnS", "space_group": "F-43m", "property": "a dopant's or impurity's charge states, levels and formation energy", "of": {"defect": "Cr on Zn's site"}, "series": ["Guests on Zn's site in ZnS (F-43m)", "Cr on Zn's site in different crystals"], "results": {"r²SCAN": {"method": {"name": "r²SCAN supercell at one k-point, searched from several starting structures in PBEsol, corrected for its size, and set against HSE06's band edges, with the energies of the states that are stable or nearly so from a larger supercell of 128 atoms", "program": "VASP 6.6.1 for the supercells and the alignment of the band edges, and our DFT code for the host's permittivities, gap in HSE06 and competing phases, with our own scripts for the search, the relaxations and the size correction", "known_error": "As it's run here, against 45 measured levels of 3d metals on a site (19 in Si or Ge), this method was 0.21 eV off on average, or 17% of the gap (101% at worst), and mostly too high, where guessing mid-gap is 24% off. Any that it didn't find in the gap (8) count as at its edge. That missed our pass mark, since it often mistook the change from one guest to another. As it's run here, 30 levels of 3d metals were 0.19 eV from measured ones on average, or 22% of their mean depth, and mostly too high. Any that it didn't find in the gap (1) count as at its edge. The tests of the method as it's run here weren't blind: the calculation, and our rules for which values count, were refined after results on those cases had been seen, though nothing was fitted to them. With earlier builds and no larger supercell, a blind test passed our mark on 28 levels of Ti to Cu, nearly all in tetrahedral semiconductors, whose depths were 0.18 eV from measured ones on average (21% of the mean depth), though both in gaps of over 3.5 eV were 0.8 eV too high. Formation energies were checked only for 8 interstitial 3d metals in Si, and were 0.43 eV (16%) from measured ones on average, and mostly too low.", "formation_energies": "They are VASP's, all raised by 0.03 eV, which is our DFT code's difference from it on single points at a charge of 0, each with its own elements. That is because VASP's PAW files here are lighter."}, "values": {"host_band_gap_in_HSE06_eV": 3.38, "stable_charges": [2, 1, 0, -1], "transition_levels": [{"charges": "+2/+1", "above_valence_band_eV": 0.26, "below_conduction_band_eV": 3.11}, {"charges": "+1/0", "above_valence_band_eV": 1.21, "below_conduction_band_eV": 2.17}, {"charges": "0/-1", "above_valence_band_eV": 2.55, "below_conduction_band_eV": 0.83}], "formation_energy_with_fermi_level_at_valence_band_top_eV": {"+2": -0.49, "+1": -0.23, "0": 0.98, "-1": 3.53}, "formation_energy_with_fermi_level_in_mid_gap_eV": 0.98, "growth_for_these_energies": {"favours_the_defect": "most", "chemical_potentials_from_elements_at_0_K_eV": {"Cr": -0.06, "Zn": -0.14}, "in_equilibrium_with": ["solid CrZn₂ (structure by analogy)", "solid ZnCr₂S₄ from the Materials Project"]}, "unpaired_electrons": {"+2": 2, "+1": 3, "0": 4, "-1": 5}, "capture_of_a_carrier": {"charge_before": 1, "captures": "electron", "zero_phonon_line_eV": 2.17, "relaxation_energy_eV": 0.41, "mean_phonon_energy_meV": 35, "huang_rhys_factor": 11.8, "classical_barrier_to_nonradiative_capture_eV": 1.86, "emission_peak_if_radiative_eV": 1.76, "emission_width_at_300_K_eV": 0.37}}, "bader_charges": {"method": "Bader's partition of r²SCAN's density in our DFT code, on VASP's structures and spins, in units of e. They are usually much smaller than formal charges.", "by_the_cell's_charge": {"+2": {"guest": 1.45, "atom_that_it_replaces": 0.97, "nearest_neighbours": [{"element": "S", "count": 4, "mean_charge": -0.88, "in_the_perfect_crystal": -0.97}]}, "+1": {"guest": 1.39, "atom_that_it_replaces": 0.97, "nearest_neighbours": [{"element": "S", "count": 4, "mean_charge": -0.97, "in_the_perfect_crystal": -0.97}]}, "0": {"guest": 1.22, "atom_that_it_replaces": 0.97, "nearest_neighbours": [{"element": "S", "count": 4, "mean_charge": -1.03, "in_the_perfect_crystal": -0.97}]}, "−1": {"guest": 0.9, "atom_that_it_replaces": 0.97, "nearest_neighbours": [{"element": "S", "count": 4, "mean_charge": -1.06, "in_the_perfect_crystal": -0.97}]}}}, "second_code": {"method": "Our DFT code repeated the stable states in r²SCAN as single points on VASP's structures and spins, with its own PAW files and its own energies of the elements. It then searched each for a lower electronic state, with the spin free and the atoms held. The structures, the band edges, any change in a larger supercell and any hydrogen-like estimate are taken from the first calculation, so those aren't checked.", "levels_above_valence_band": {"(+2/+1)": {"VASP_eV": 0.26, "dft_eV": 0.28, "difference_as_percent_of_the_gap": 0.5}, "(+1/0)": {"VASP_eV": 1.21, "dft_eV": 1.25, "difference_as_percent_of_the_gap": 1.2}, "(0/−1)": {"VASP_eV": 2.55, "dft_eV": 2.58, "difference_as_percent_of_the_gap": 1.1}}, "formation_energy_from_the_elements_in_mid_gap": {"VASP_eV": 1.03, "dft_eV": 1.06, "difference_as_percent": 3.2}, "search_by_charge": {"+2": "It found no state more than 0.05 eV lower.", "+1": "It found no state more than 0.05 eV lower.", "0": "It found no state more than 0.05 eV lower.", "−1": "It found no state more than 0.05 eV lower."}}}, "HSE06": {"method": {"name": "HSE06 supercell at one k-point, with the atoms relaxed from where r²SCAN left them after a search in PBEsol, and corrected for its size, with r²SCAN's changes of energy in a larger supercell of 128 atoms", "program": "Our DFT code, after the semilocal runs in VASP 6.6.1, with our own scripts for the search, the relaxations and the size correction", "known_error": "As it's run here, against 45 measured levels of 3d metals on a site (19 in Si or Ge), this method was 0.18 eV off on average, or 16% of the gap (101% at worst), where guessing mid-gap is 24% off. Any that it didn't find in the gap (7) count as at its edge. That missed our pass mark, since it often mistook the change from one guest to another. As it's run here, 30 levels of 3d metals were 0.18 eV from measured ones on average, or 21% of their mean depth. Any that it didn't find in the gap (5) count as at its edge. The tests of the method as it's run here weren't blind: the calculation, and our rules for which values count, were refined after results on those cases had been seen, though nothing was fitted to them."}, "values": {"host_band_gap_eV": 3.38, "stable_charges": [1, 0, -1], "transition_levels": [{"charges": "+1/0", "above_valence_band_eV": 0.89, "below_conduction_band_eV": 2.49}, {"charges": "0/-1", "above_valence_band_eV": 2.68, "below_conduction_band_eV": 0.7}], "capture_of_a_carrier": {"charge_before": 1, "captures": "electron", "zero_phonon_line_eV": 2.49, "relaxation_energy_eV": 0.45, "mean_phonon_energy_meV": 36, "huang_rhys_factor": 12.7, "classical_barrier_to_nonradiative_capture_eV": 2.27, "emission_peak_if_radiative_eV": 2.03, "emission_width_at_300_K_eV": 0.39}}}, "DD-RSH-CAM": {"method": {"name": "DD-RSH-CAM supercell at one k-point, with the atoms relaxed from where r²SCAN left them after a search in PBEsol, and corrected for its size, with r²SCAN's changes of energy in a larger supercell of 128 atoms", "program": "Our DFT code, after the semilocal runs in VASP 6.6.1, with our own scripts for the search, the relaxations and the size correction", "known_error": "As it's run here, against 42 measured levels of 3d metals on a site (19 in Si or Ge), this method was 0.23 eV off on average, or 19% of the gap (89% at worst), where guessing mid-gap is 24% off. Any that it didn't find in the gap (7) count as at its edge. That missed our pass mark, since it often mistook the change from one guest to another. It gave no value for 3 more. As it's run here, 27 levels of 3d metals were 0.44 eV from measured ones on average, or 51% of their mean depth. We count that as a miss. Any that it didn't find in the gap (7) count as at its edge. It gave no value for 3 more, which may be the harder ones. The tests of the method as it's run here weren't blind: the calculation, and our rules for which values count, were refined after results on those cases had been seen, though nothing was fitted to them."}, "values": {"host_band_gap_eV": 4.09, "stable_charges": [1, 0, -1], "transition_levels": [{"charges": "+1/0", "above_valence_band_eV": 0.99, "below_conduction_band_eV": 3.1}, {"charges": "0/-1", "above_valence_band_eV": 3.46, "below_conduction_band_eV": 0.63}], "capture_of_a_carrier": {"charge_before": 1, "captures": "electron", "zero_phonon_line_eV": 3.1, "relaxation_energy_eV": 0.52, "mean_phonon_energy_meV": 38, "huang_rhys_factor": 13.8, "classical_barrier_to_nonradiative_capture_eV": 3.23, "emission_peak_if_radiative_eV": 2.59, "emission_width_at_300_K_eV": 0.42}}}}, "agreement": "The functionals r²SCAN, HSE06 and DD-RSH-CAM agree that this defect can turn positive (a donor level) or negative (an acceptor level), but not on its charges: in r²SCAN it is stable at a charge of +2, +1, 0 and −1; in HSE06 and DD-RSH-CAM at +1, 0 and −1. A level counts here however deep it is, and needn't dope the crystal. Of the levels that can be compared, (+1/0) differs most: r²SCAN, HSE06 and DD-RSH-CAM put it 36%, 26% and 24% of the way up their gaps, and differ by 12% of the gap. These results aren't independent: the hybrids start from r²SCAN's structures and spins, or from each other's, and try no other charge, and r²SCAN takes HSE06's band edges.", "formation_energy_from_the_elements_in_mid_gap": {"about": "The guest comes from its element at 0 K, and any atom that it replaces returns to its own, so no compound limits their chemical potentials. The Fermi level is in the middle of HSE06's gap, and each method has its own lowest charge there. The elements have r²SCAN's structures and magnetic orders in each method, but for weak moments and moves worth under 0.05 eV, and any change that r²SCAN found in a larger supercell is added in each. Unless it's noted otherwise, the r²SCAN and rev-vdW-DF2 values are VASP's, shifted by our DFT code's difference from it on single points in r²SCAN. The HSE06 value comes from the same code and supercells as its levels, with no dispersion forces. The rev-vdW-DF2 value comes from single points in VASP on r²SCAN's structures and spins, at each charge within 0.5 eV of the lowest in r²SCAN. HSE06's and rev-vdW-DF2's formation energies haven't been checked against measurements. HSE06's value rests on elemental Cr, and a hybrid is poorly suited to a magnetic metal.", "r²SCAN": {"program": "VASP, shifted towards our DFT code", "charge": 0, "energy_eV": 1.06}, "HSE06": {"program": "our DFT code", "charge": 0, "energy_eV": 0.67, "by_charge_with_fermi_level_at_valence_band_top_eV": {"+1": -0.22, "0": 0.67, "−1": 3.35}}, "rev-vdW-DF2": {"program": "VASP, shifted towards our DFT code", "charge": 0, "energy_eV": 1.57}, "agreement": {"on_the_sign": "they agree", "spread_eV": 0.9, "spread_as_percent_of_the_mean_size": 82}}, "explaining_quantities": {"about": "These are for the first supercell, and the charges that came out stable, except those whose energy is only an estimate. Each functional relaxes from the last one's structure, and stops once it's predicted to gain under 8 meV more (16 in r²SCAN, after its first step), so distances may be a few hundredths of an Å off its own minimum, or still the last one's. One k-point can split bonds that should be equal, by as much as 6% for a soft centre in a narrow gap, and so a splitting of that size doesn't show a real distortion. A guest's move off its site may be false too. Orbitals are Kohn–Sham ones at the supercell's one k-point, which misses the band edges, and count from that functional's own valence-band top with no correction for the cell's charge, so they aren't transition levels. The nearest atoms needn't all be bonded.", "host_band_edges_on_r²SCAN's_structure_with_the_mean_potentials_aligned": {"r²SCAN": {"valence_band_top_eV": 0.0, "conduction_band_bottom_eV": 2.7}, "HSE06": {"valence_band_top_eV": -0.45, "conduction_band_bottom_eV": 2.92}}, "host_static_permittivity_in_r²SCAN_principal_values": [8.5, 8.5, 8.5], "r²SCAN": {"moments_and_shares": "within VASP's atomic spheres", "nearest_atoms_of_the_replaced_atom_Å": {"S": [2.33, 2.33, 2.34, 2.34]}, "by_charge": {"+2": {"nearest_atoms_Å": {"S": [2.24, 2.24, 2.25, 2.25]}, "guest_off_its_site_Å": 0.05, "largest_move_of_a_host_atom_Å": 0.13, "the_cell's_moment_μB": 2, "moment_on_the_guest_μB": 2.15, "highest_filled_orbital": {"eV": -0.2, "percent_on_the_guest": 1}, "lowest_empty_orbital": {"eV": 0.6, "percent_on_the_guest": 66}}, "+1": {"no_atom_moved_in_this_functional": true, "nearest_atoms_Å": {"S": [2.3, 2.3, 2.3, 2.31]}, "guest_off_its_site_Å": 0.06, "largest_move_of_a_host_atom_Å": 0.09, "the_cell's_moment_μB": 3, "moment_on_the_guest_μB": 2.73, "highest_filled_orbital": {"eV": 0.1, "percent_on_the_guest": 58}, "lowest_empty_orbital": {"eV": 0.98, "percent_on_the_guest": 69}}, "0": {"nearest_atoms_Å": {"S": [2.36, 2.36, 2.41, 2.42]}, "guest_off_its_site_Å": 0.01, "largest_move_of_a_host_atom_Å": 0.08, "the_cell's_moment_μB": 4, "moment_on_the_guest_μB": 3.3, "highest_filled_orbital": {"eV": 1.09, "percent_on_the_guest": 75}, "lowest_empty_orbital": {"eV": 1.65, "percent_on_the_guest": 76}}, "-1": {"no_atom_moved_in_this_functional": true, "nearest_atoms_Å": {"S": [2.39, 2.39, 2.4, 2.4]}, "guest_off_its_site_Å": 0.02, "largest_move_of_a_host_atom_Å": 0.07, "the_cell's_moment_μB": 5, "moment_on_the_guest_μB": 3.66, "highest_filled_orbital": {"eV": 2.36, "percent_on_the_guest": 82}, "lowest_empty_orbital": {"eV": 3.66, "percent_on_the_guest": 0}}}}, "HSE06": {"moments_and_shares": "Hirshfeld's and Voronoi's, in our DFT code", "nearest_atoms_of_the_replaced_atom_Å": {"S": [2.33, 2.33, 2.34, 2.34]}, "by_charge": {"+1": {"nearest_atoms_Å": {"S": [2.3, 2.3, 2.31, 2.32]}, "guest_off_its_site_Å": 0.09, "largest_move_of_a_host_atom_Å": 0.11, "the_cell's_moment_μB": 3, "moment_on_the_guest_μB": 2.95, "highest_filled_orbital": {"eV": -0.2, "percent_on_the_guest": 1}, "lowest_empty_orbital": {"eV": 1.78, "percent_on_the_guest": 59}}, "0": {"no_atom_moved_in_this_functional": true, "nearest_atoms_Å": {"S": [2.36, 2.36, 2.41, 2.42]}, "guest_off_its_site_Å": 0.01, "largest_move_of_a_host_atom_Å": 0.08, "the_cell's_moment_μB": 4, "moment_on_the_guest_μB": 3.62, "highest_filled_orbital": {"eV": 0.55, "percent_on_the_guest": 50}, "lowest_empty_orbital": {"eV": 2.89, "percent_on_the_guest": 69}}, "-1": {"nearest_atoms_Å": {"S": [2.42, 2.42, 2.43, 2.43]}, "guest_off_its_site_Å": 0.01, "largest_move_of_a_host_atom_Å": 0.09, "the_cell's_moment_μB": 5, "moment_on_the_guest_μB": 4.25, "highest_filled_orbital": {"eV": 2.19, "percent_on_the_guest": 70}, "lowest_empty_orbital": {"eV": 4.38, "percent_on_the_guest": 1}}}}, "DD-RSH-CAM": {"moments_and_shares": "Hirshfeld's and Voronoi's, in our DFT code", "nearest_atoms_of_the_replaced_atom_Å": {"S": [2.33, 2.33, 2.34, 2.34]}, "by_charge": {"+1": {"nearest_atoms_Å": {"S": [2.3, 2.31, 2.32, 2.33]}, "guest_off_its_site_Å": 0.11, "largest_move_of_a_host_atom_Å": 0.12, "the_cell's_moment_μB": 3, "moment_on_the_guest_μB": 3.0, "highest_filled_orbital": {"eV": -0.2, "percent_on_the_guest": 1}, "lowest_empty_orbital": {"eV": 2.68, "percent_on_the_guest": 61}}, "0": {"nearest_atoms_Å": {"S": [2.38, 2.38, 2.43, 2.43]}, "guest_off_its_site_Å": 0.02, "largest_move_of_a_host_atom_Å": 0.1, "the_cell's_moment_μB": 4, "moment_on_the_guest_μB": 3.69, "highest_filled_orbital": {"eV": 0.14, "percent_on_the_guest": 29}, "lowest_empty_orbital": {"eV": 4.37, "percent_on_the_guest": 65}}, "-1": {"nearest_atoms_Å": {"S": [2.43, 2.43, 2.44, 2.44]}, "guest_off_its_site_Å": 0.01, "largest_move_of_a_host_atom_Å": 0.1, "the_cell's_moment_μB": 5, "moment_on_the_guest_μB": 4.36, "highest_filled_orbital": {"eV": 2.05, "percent_on_the_guest": 68}, "lowest_empty_orbital": {"eV": 5.14, "percent_on_the_guest": 1}}}}}, "structure": {"host": {"relaxed_in": "r²SCAN", "relaxed_by": "our DFT code", "cell": {"a": 5.39}, "sites": [["Zn", "4a", 0, 0, 0], ["S", "4c", 0.25, 0.25, 0.25]], "starting_structure": "a measured one from the Crystallography Open Database"}, "defect_in_r²SCAN": {"supercell_vectors_Å": [[-8.085, 0.0, 8.085], [0.0, 8.085, 8.085], [-8.085, 8.085, 0.0]], "the_16_nearest_atoms_from_the_guest_by_charge_Å": {"+2": [["S", -1.28, 1.32, -1.27], ["S", 1.27, 1.33, 1.28], ["S", 1.31, -1.26, -1.32], ["S", -1.32, -1.26, 1.31], ["Zn", 2.74, -2.69, 0.05], ["Zn", 0.05, -2.69, 2.74], ["Zn", -2.75, -2.69, -0.07], ["Zn", -0.07, -2.69, -2.75], ["Zn", 2.73, -0.01, 2.73], ["Zn", 2.73, 0.12, -2.75], ["Zn", -2.74, -0.01, -2.74], ["Zn", -2.75, 0.12, 2.73], ["Zn", 2.72, 2.78, -0.07], ["Zn", -0.08, 2.79, 2.73], ["Zn", 0.06, 2.78, -2.73], ["Zn", -2.74, 2.78, 0.06]], "+1": [["S", -1.31, -1.36, 1.31], ["S", 1.31, -1.36, -1.31], ["S", 1.38, 1.22, 1.38], ["S", -1.38, 1.23, -1.39], ["Zn", 2.71, 2.64, -0.01], ["Zn", -0.01, 2.64, 2.71], ["Zn", -2.72, 2.64, 0.01], ["Zn", 0.01, 2.64, -2.72], ["Zn", -2.71, -0.02, 2.71], ["Zn", 2.71, -0.02, -2.72], ["Zn", -2.71, -2.75, -0.03], ["Zn", 2.71, -2.75, 0.02], ["Zn", 0.03, -2.75, 2.71], ["Zn", -0.03, -2.75, -2.71], ["Zn", 2.75, -0.11, 2.75], ["Zn", -2.75, -0.1, -2.75]], "0": [["S", 1.34, -1.4, -1.35], ["S", -1.35, -1.4, 1.35], ["S", 1.38, 1.41, 1.39], ["S", -1.39, 1.41, -1.39], ["Zn", -2.69, 0.0, 2.68], ["Zn", 2.68, 0.0, -2.69], ["Zn", 2.7, 0.02, 2.7], ["Zn", 2.7, -2.7, 0.01], ["Zn", 0.01, -2.7, 2.7], ["Zn", -2.7, 0.02, -2.7], ["Zn", -2.7, -2.7, -0.02], ["Zn", -0.02, -2.7, -2.71], ["Zn", 2.7, 2.73, 0.0], ["Zn", -2.71, 2.73, -0.01], ["Zn", 0.0, 2.73, 2.7], ["Zn", -0.01, 2.73, -2.71]], "-1": [["S", 1.39, 1.36, 1.38], ["S", -1.38, 1.36, -1.39], ["S", -1.38, -1.41, 1.37], ["S", 1.38, -1.4, -1.38], ["Zn", 0.02, 2.67, 2.68], ["Zn", -2.69, 2.67, -0.03], ["Zn", 2.69, 2.67, 0.02], ["Zn", -0.02, 2.67, -2.69], ["Zn", -2.68, -0.04, 2.68], ["Zn", 2.69, 0.0, 2.68], ["Zn", 2.68, -0.04, -2.69], ["Zn", -2.69, 0.0, -2.69], ["Zn", -0.02, -2.71, 2.68], ["Zn", 2.69, -2.71, -0.02], ["Zn", -2.69, -2.71, 0.01], ["Zn", 0.02, -2.71, -2.69]]}}}, "notes": {"on all the methods": ["Charges from +4 to −2 were calculated, in a supercell of 54 atoms whose images lie 11.4 Å apart. There, at one mean-value k-point, away from Γ, VASP relaxed 55 defect structures with PBEsol, and then, with r²SCAN, the best at each charge that the defect held. A relaxation stops, often at its first step in the second functional, once it is predicted to gain under 4 meV more in the first or 8 meV in the second (16 after its first step), and that gain is counted. One that runs out of steps may have up to 50 meV left. The size correction (after Kumagai and Oba) uses a static permittivity of 8.5. Of the structures in PBEsol, 16 began from random distortions, at charges of +2, +1, 0 and −1. Where PBEsol left other forms near the best there, the lowest few were relaxed in r²SCAN too. That stage found no clearly lower state that is counted.", "Only the nearest neighbours are listed, so longer bonds may be left out.", "Every value leaves out spin–orbit coupling, which in r²SCAN narrows the host's gap by 0.02 eV (1%).", "The host was relaxed with its symmetry kept. On a coarser k-mesh that both codes took, VASP's gap with the supercell's PAW files differs from our DFT code's in HSE06 by −0.023 eV (−0.7%), and in DD-RSH-CAM by −0.018 eV (−0.4%).", "DD-RSH-CAM's share of exact exchange comes from the electronic permittivity in r²SCAN, and wasn't made self-consistent. Fitted to the screening in the random-phase approximation on r²SCAN's bands, its inverse range is 1.30 Å⁻¹.", "The search can still miss a lower structure. In 91 settled defects of a random sample, twelve further random starting structures at each charge that they held lowered the least energy at some Fermi level by over 0.1 eV in 11, in r²SCAN's first supercell. The median of those falls was 0.4 eV (17% of the gap), and the largest 1.9 eV. Counting unstable charges too, 27 of 424 states fell by over 0.1 eV. This record's values include no such further random structures.", "To scale any error here, 0.1 eV is 3% of this crystal's gap in HSE06. The tests and other runs of ours that the methods' notes cite mostly used earlier builds of the programs."], "on r²SCAN": ["Aligned by the mean electrostatic potential, HSE06's valence-band top lies 0.45 eV below r²SCAN's, and its conduction-band bottom 0.22 eV above r²SCAN's, whose gap is 2.70 eV with the supercell's settings. Unless it is said below, a deep level stays put while those edges move, so its depth changes by that edge's shift.", "With r²SCAN, VASP also relaxed the states that are stable or nearly so in a larger supercell, of 128 atoms whose images lie 15.2 Å apart, and corrected them likewise. That changed their energies by +0.03 eV at +2, +0.05 eV at +1, +0.04 eV at 0 and −0.03 eV at −1. The results include those changes, while the structures and the relaxation that follows a capture are the first cell's. Any other charge takes the change of the nearest one that was repeated. Counting from the valence-band top, the first cell alone gave (+2/+1) at 0.23 eV; (+1/0) at 1.22 eV; (0/−1) at 2.62 eV.", "At a charge of +2, with two unpaired electrons and 84% of the atoms' spin on one Cr, it has 4 S at 2.24 Å, where Zn had 4 S at 2.33 Å. At a charge of +1, with three unpaired electrons and 91% of the atoms' spin on one Cr, it has 4 S at 2.30 Å, where Zn had 4 S at 2.33 Å. At a charge of 0, with four unpaired electrons and 94% of the atoms' spin on one Cr, it has 4 S at 2.36 to 2.42 Å, where Zn had 4 S at 2.33 Å. At a charge of −1, with five unpaired electrons and 93% of the atoms' spin on one Cr, it has 4 S at 2.39 Å, where Zn had 4 S at 2.33 Å.", "At a charge of +1 the defect can capture an electron from the conduction-band bottom, which frees 2.17 eV. The atoms then move, by 2.2 amu^½ Å in mass-weighted distance, and give 0.41 eV to phonons, so the emission peaks at 1.76 eV. Of that relaxation, 0.12 eV is the correction for the cell's size, mostly for the ions' polarisation beyond it. The motion and its forces are only those within the cell. By the forces that set off that motion, the phonons' mean energy is 35 meV, and so the Huang–Rhys factor is 12. That makes the band 0.28 eV wide at half its height in the cold, and 0.37 eV at 300 K. The two states' parabolas cross 1.9 eV up, which is the classical barrier to capture without light. Any error in HSE06's gap passes into these energies. Stiff modes rule the phonons' mean energy, so the Huang–Rhys factor is a lower bound. This isn't the light of a transition within Cr's own d or f shells, which wasn't calculated. In our tests of an earlier version of this method in GaN, emission peaks were 0.15 to 0.9 eV too low, or 4 to 26% of its gap.", "Where Cr has a partly filled d or f shell, its levels are less sure, since r²SCAN misplaces such a shell. That near the valence-band top, and at so high a charge, (+2/+1) may not lie in the gap at all, given the error of the correction for the cell's size.", "No formation energy is given at a charge of +4 or −2, where the spin that lay lowest in PBEsol had some of its charge in a band, so that the one that was kept may be an excited state.", "With the Fermi level less than 0.25 eV above the valence-band top its energy is below zero, so it would form until it had pushed the Fermi level back.", "The level (+2/+1) lies inside r²SCAN's own valence band, and would leave the gap if it moved with that edge to HSE06's. HSE06 often makes so wide a gap too narrow, by a few tenths of an eV or, in the widest, by over 2 eV, so levels may lie further from one edge or both than is given, and one just inside the true gap may be missed. The edges' error also passes into the formation energies of charged states, and of those with a shallow or localised carrier.", "The chemical potentials rest on energies at 0 K in r²SCAN, by our DFT code, of the elements, the host and any competing phases, each relaxed within its symmetry and searched for lower magnetic states in small cells. Those phases were picked from lists of known and predicted crystals by earlier calculations and learned potentials' estimates, so one may have been missed. Unmeasured cells that seem to be only the host with a little of the guest weren't counted.", "The potentials depend on a compound of which our lists have no measured structure. If it isn't really so stable, the defect would usually cost less."], "on HSE06": ["Our DFT code then relaxed the perfect cell and eight of the defect's structures in HSE06, on the same lattice. The perfect cell's atoms hardly moved. The valence-band top is the perfect cell's highest level, moved by HSE06's step from its k-point to the true top, and the gap of 3.4 eV is HSE06's by our DFT code.", "At each structure's end our DFT code searched for a lower electronic state, with the net spin free. The atoms were held in that search, so it can miss a state that is lower only once they have moved. At a charge of +4 it found a state 0.03 eV lower, with a net moment of 0.0 μB, which isn't counted, since a carrier is in a band or a wide orbital there, which gains too much by exchange with itself in so small a cell. At a charge of −2 it found a state 2.25 eV lower, with a net moment of 4.0 μB, which isn't counted, since a carrier is in a band or a wide orbital there, which gains too much by exchange with itself in so small a cell.", "With r²SCAN, VASP also relaxed the states that are stable or nearly so in a larger supercell, of 128 atoms whose images lie 15.2 Å apart, and corrected them likewise. That changed their energies by +0.03 eV at +2, +0.05 eV at +1, +0.04 eV at 0 and −0.03 eV at −1. HSE06 wasn't run in that cell, and its energies at those charges are given the same changes. Any other charge takes the change of the nearest one that was repeated.", "As the Fermi level rises through the gap, the defect's charge goes from +1 to 0, then −1. (+1/0) lies 0.89 eV above the valence-band top and 2.49 eV below the conduction-band bottom. (0/−1) lies 2.68 eV above the valence-band top and 0.70 eV below the conduction-band bottom.", "Counting from the valence-band top, the study from r²SCAN's energies, in the same gap, has (+2/+1) at 0.26 eV; (+1/0) at 1.21 eV; (0/−1) at 2.55 eV.", "At a charge of +1, with three unpaired electrons and 93% of the atoms' spin on one Cr, it has 4 S at 2.31 Å, where Zn had 4 S at 2.33 Å. At a charge of 0, with four unpaired electrons and 90% of the atoms' spin on one Cr, it has 4 S at 2.36 to 2.42 Å, where Zn had 4 S at 2.33 Å. At a charge of −1, with five unpaired electrons and 85% of the atoms' spin on one Cr, it has 4 S at 2.42 Å, where Zn had 4 S at 2.33 Å.", "The defect's own relaxation in HSE06 gained 0.15 eV at +4, 0.01 eV at +2, 0.01 eV at +1, 0.00 eV at 0, 0.01 eV at −1 and 0.05 eV at −2.", "At a charge of +1 the defect can capture an electron from the conduction-band bottom, which frees 2.49 eV. The atoms then move, by 2.4 amu^½ Å in mass-weighted distance, and give 0.45 eV to phonons, so the emission peaks at 2.03 eV. Of that relaxation, 0.13 eV is the correction for the cell's size, mostly for the ions' polarisation beyond it. The motion and its forces are only those within the cell. By the forces that set off that motion, the phonons' mean energy is 36 meV, and so the Huang–Rhys factor is 13. That makes the band 0.30 eV wide at half its height in the cold, and 0.39 eV at 300 K. The two states' parabolas cross 2.3 eV up, which is the classical barrier to capture without light. Any error in HSE06's gap passes into these energies. Stiff modes rule the phonons' mean energy, so the Huang–Rhys factor is a lower bound. This isn't the light of a transition within Cr's own d or f shells, which wasn't calculated. This hybrid's light, as it's calculated here, wasn't checked against measurement.", "Where Cr has a partly filled d or f shell, its levels are less sure, since its starting structures and spins come from semilocal functionals, and a hybrid too can misplace such a shell.", "HSE06 often makes so wide a gap too narrow, by a few tenths of an eV or, in the widest, by over 2 eV, so levels may lie further from one edge or both than is given, and one just inside the true gap may be missed."], "on DD-RSH-CAM": ["Our DFT code then relaxed the perfect cell and eight of the defect's structures in DD-RSH-CAM, on the same lattice. The perfect cell's atoms hardly moved. The valence-band top is the perfect cell's highest level, moved by DD-RSH-CAM's step from its k-point to the true top, and the gap of 4.1 eV is DD-RSH-CAM's by our DFT code. DD-RSH-CAM's share of exact exchange falls from 100% at short range to 18% at long range, which is the inverse of the crystal's electronic permittivity, and is half way between at 0.4 Å.", "At each structure's end our DFT code searched for a lower electronic state, with the net spin free. The atoms were held in that search, so it can miss a state that is lower only once they have moved. At a charge of +4 it found a state 0.64 eV lower, with a net moment of 2.0 μB, which isn't counted, since a carrier is in a band or a wide orbital there, which gains too much by exchange with itself in so small a cell. At a charge of −2 it found a state 3.54 eV lower, with a net moment of 4.0 μB, which isn't counted, since a carrier is in a band or a wide orbital there, which gains too much by exchange with itself in so small a cell.", "With r²SCAN, VASP also relaxed the states that are stable or nearly so in a larger supercell, of 128 atoms whose images lie 15.2 Å apart, and corrected them likewise. That changed their energies by +0.03 eV at +2, +0.05 eV at +1, +0.04 eV at 0 and −0.03 eV at −1. DD-RSH-CAM wasn't run in that cell, and its energies at those charges are given the same changes. Any other charge takes the change of the nearest one that was repeated.", "As the Fermi level rises through the gap, the defect's charge goes from +1 to 0, then −1. (+1/0) lies 0.99 eV above the valence-band top and 3.10 eV below the conduction-band bottom. (0/−1) lies 3.46 eV above the valence-band top and 0.63 eV below the conduction-band bottom.", "Counting from the valence-band top, the study from r²SCAN's energies, in HSE06's gap of 3.4 eV, has (+2/+1) at 0.26 eV; (+1/0) at 1.21 eV; (0/−1) at 2.55 eV. That puts (+2/+1) 3.11 eV, (+1/0) 2.17 eV and (0/−1) 0.83 eV below HSE06's conduction-band bottom.", "At a charge of +1, with three unpaired electrons and 95% of the atoms' spin on one Cr, it has 4 S at 2.31 Å, where Zn had 4 S at 2.33 Å. At a charge of 0, with four unpaired electrons and 92% of the atoms' spin on one Cr, it has 4 S at 2.38 to 2.43 Å, where Zn had 4 S at 2.33 Å. At a charge of −1, with five unpaired electrons and 87% of the atoms' spin on one Cr, it has 4 S at 2.43 Å, where Zn had 4 S at 2.33 Å.", "The defect's own relaxation in DD-RSH-CAM gained 0.27 eV at +4, 0.01 eV at +2, 0.01 eV at +1, 0.00 eV at 0, 0.01 eV at −1 and 0.15 eV at −2.", "At a charge of +1 the defect can capture an electron from the conduction-band bottom, which frees 3.10 eV. The atoms then move, by 2.6 amu^½ Å in mass-weighted distance, and give 0.52 eV to phonons, so the emission peaks at 2.59 eV. Of that relaxation, 0.13 eV is the correction for the cell's size, mostly for the ions' polarisation beyond it. The motion and its forces are only those within the cell. By the forces that set off that motion, the phonons' mean energy is 38 meV, and so the Huang–Rhys factor is 14. That makes the band 0.33 eV wide at half its height in the cold, and 0.42 eV at 300 K. The two states' parabolas cross 3.2 eV up, which is the classical barrier to capture without light. Any error in DD-RSH-CAM's gap passes into these energies. Stiff modes rule the phonons' mean energy, so the Huang–Rhys factor is a lower bound. This isn't the light of a transition within Cr's own d or f shells, which wasn't calculated. This hybrid's light, as it's calculated here, wasn't checked against measurement.", "Where Cr has a partly filled d or f shell, its levels are less sure, since its starting structures and spins come from semilocal functionals, and a hybrid too can misplace such a shell."]}, "run_times": ["HSE06 single point, with a search for lower states, in our DFT code, 2 runs (54 atoms): 205 to 1,005 s each on 8 vCPUs (AMD EPYC, Intel Xeon).", "HSE06 relaxation, with a search for lower states, in our DFT code, 9 runs (54 atoms): 66 to 1,445 s each on 8 vCPUs (AMD EPYC, Intel Xeon).", "HSE06 band edges of the host in our DFT code (2 atoms): 11 s on 16 vCPUs (Intel Xeon).", "DD-RSH-CAM single point, with a search for lower states, in our DFT code, 2 runs (54 atoms): 229 to 821 s each on 8 vCPUs (AMD EPYC).", "DD-RSH-CAM relaxation, with a search for lower states, in our DFT code, 9 runs (54 atoms): 110 to 6,666 s each on 8 vCPUs (AMD EPYC, Intel Xeon).", "DD-RSH-CAM band edges of the host in our DFT code (2 atoms): 15 s on 16 vCPUs (Intel Xeon).", "HSE06 single point of a reference in our DFT code, 2 runs (2 atoms): 23 to 29 s each on 8 vCPUs (AMD EPYC).", "r²SCAN single point, with a search for lower states, in our DFT code, 5 runs (54 atoms): 41 to 402 s each on 8 vCPUs (AMD EPYC, Intel Xeon).", "r²SCAN single point of a reference in our DFT code, 2 runs (2 atoms): 4 to 8 s each on 8 vCPUs (AMD EPYC)."]}